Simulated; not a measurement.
{"formula": "Cd8Te7Se", "space_group": "F-43m", "property": "piezoelectric response", "method": {"name": "r²SCAN+rVV10, from the Berry phases and stresses of strained cells, the Born charges and the vibrations at Γ, at 0 K, with the response to a field in r²SCAN", "program": "dft", "known_error": "In our tests of r²SCAN on three crystals like wurtzite, d₃₃ was 2 to 20% from the measured one, and a soft crystal's coefficients, or those whose electrons' and atoms' parts largely cancel, can be much further off."}, "notes": ["The coefficients are the independent ones of one domain, in Voigt's notation, with x along a and y in the plane of a and b. e is for a held strain, and d for a free crystal.", "The values leave out spin–orbit coupling.", "The remaining notes are on the crystal's structure and ground state.", "Without spin–orbit coupling, a narrow gap in r²SCAN+rVV10 of a compound of Sb, Te, Hg or Tl can be too wide as well as too narrow.", "With spin–orbit coupling a gap in r²SCAN+rVV10 is usually too narrow, so it needn't be nearer the real one than the gap without."], "caution": "Some of these results are doubtful; see the notes after them.", "values": {"largest_longitudinal_e_C_per_m2": 0.12, "largest_longitudinal_d_pC_per_N": 3.0, "largest_shear_d_pC_per_N": 5.1, "size_of_hydrostatic_d_pC_per_N": 0.0, "largest_longitudinal_g_mV_m_per_N": 31.8, "largest_thickness_coupling_k2_percent": 0.2, "largest_shear_thickness_coupling_k2_percent": 0.6, "largest_clamped_film_e31f_C_per_m2": 0.11, "largest_harvesting_figure_GPa": 0.1, "e_C_per_m2": {"e14": -0.1}, "d_pC_per_N": {"d14": -5.1}, "elastic_constants_GPa": {"C11": 54.5, "C12": 38.7, "C44": 19.6}}, "structure": {"cell": {"a": 12.931}, "sites": [["Cd", "16e", 0.1254, 0.1254, 0.1254], ["Cd", "16e", 0.6201, 0.6201, 0.6201], ["Te", "4a", 0, 0, 0], ["Te", "24g", 0.5011, 0.25, 0.25], ["Se", "4b", 0.5, 0.5, 0.5]], "relaxed_in": "r²SCAN+rVV10", "starting_structure": "an ordered model of a disordered alloy, made by putting other elements into a structure from the Materials Project or the Crystallography Open Database and relaxing it with the learned potential PET-OMat"}, "ground_state": {"method": "r²SCAN+rVV10", "program": "dft", "energy_above_hull_meV_per_atom": 7, "magnetic_order": "none"}, "notes_on_the_results": {"notes": ["The longitudinal e is largest in size along [111], at −0.12 C/m². Of that, +0.71 comes from the electrons with the atoms held, and −0.83 from the atoms' shifts, to which the vibration at 141 cm⁻¹ (53% Te and 47% Cd, by kinetic energy) gives −0.61.", "A plate's most nearly longitudinal thickness vibration has a coupling k² of up to 0.2%, with the plate's normal along [111]. Along it, the static permittivity with the cell held is 10.5, and the stiffness against stretching is 70 GPa. A shear thickness vibration's k² is up to 0.6%, with the normal along [110]. Its motion is along (x, y, z) = (0.00, 0.00, 1.00), with an e of 0.10 C/m² in size and a stiffness at zero field of 19.6 GPa. The static permittivity along that normal is 10.5.", "In a film that its substrate holds in the plane, the transverse coefficient e₃₁,f, which is the charge on its faces for a stretch in the plane, is up to 0.11 C/m² in size, with the film's normal along [111]. With that normal, e₃₁,f is +0.11 C/m² for any stretch in the plane. Of the +0.11, −0.67 comes from the electrons with the atoms held, and +0.78 from the atoms' shifts, to which the vibration at 141 cm⁻¹ (53% Te and 47% Cd, by kinetic energy) gives +0.58. The harvesting figure e₃₁,f²/ε is up to 0.1 GPa, with the normal along [111], where the film's relative permittivity is 10.5.", "In size, the largest longitudinal d is 3.0 pC/N, along [111]. The largest voltage coefficient g of a plate with electrodes on its faces, which is d over the free crystal's permittivity, both along its normal, is 31.8 mV m/N, along [111]. The largest shear coefficient of any cut is 5.1 pC/N in size, with the field along [001], and the shear in the plane normal to the field. The crystal isn't polar, so an equal pressure on all sides gives no polarisation.", "The electrons' and the atoms' parts largely cancel, so e and the figures that follow from it are rough.", "The remaining notes are on the crystal's structure and ground state.", "The ground state's band edges weren't searched for again with spin–orbit coupling, so its gap with that may be too wide."]}, "run_times": {"this_property": ["r²SCAN+rVV10 finite-difference Γ-point phonons with their ground state (16 atoms, 4×4×4 k-mesh): 2.1 min on 16 vCPUs (AMD EPYC).", "r²SCAN DFPT permittivity and Born charges with their ground state (16 atoms, 4×4×4 k-mesh, 6×6×6 k-mesh for the density and further k-points of its own for the field's response): 2.7 min on 16 vCPUs (AMD EPYC).", "r²SCAN+rVV10 single point with Berry-phase polarisation, 3 runs (16 atoms, 5×5×5 k-mesh): 67 s to 2.4 min each on 16 vCPUs (AMD EPYC), summing to 5.6 min.", "Together these used 2.8 vCPU-hours."]}}